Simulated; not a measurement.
{"formula": "TlCeCr2O8", "space_group": "C2/m", "property": "effective masses", "method": {"name": "r²SCAN+U without spin–orbit coupling or phonons, as the bare bands' conductivity masses, averaged over each edge's carriers at 300 K", "program": "The DFT code and BoltzTraP2 26.3.1"}, "notes": ["A carrier's mass is the harmonic mean over directions.", "The distance to the next band is the least at one k-point, among the states within 0.1 eV of the edge.", "A density-of-states mass is that of one band with both spins which would hold as many carriers.", "Spin–orbit coupling on its heavy atoms can change the masses markedly.", "The moments are held in their order, which a real crystal may have lost at 300 K. Another order, even of nearly the same energy, can halve or double a heavy mass.", "Values are capped at 50 mₑ. A heavier mass is only rough, and the interpolation's noise can make it far too light.", "These masses can depend strongly on the U, and with the same U two codes differed by a quarter in one of our tests. Real carriers in such a crystal may hop as small polarons, which are left out.", "Coordinates of k are in the reciprocal axes of the conventional cell.", "The remaining notes are on the crystal's structure and ground state.", "In our tests on UO₂, CeO₂ and CeF₃, the gap in r²SCAN+U was about 1 to 3 eV too narrow (against the measured gaps in Chen and Kaltsoyannis, J. Phys. Chem. C 126, 11426, 2022; Lukens et al., Chemical Science, 2023; and Itoh et al., Journal of Luminescence, 2009).", "r²SCAN+U can choose the wrong magnetic order, or give one to a crystal that really has none."], "caution": "Some of these results are doubtful; see the notes after them.", "values": {"electron_mass_mₑ": 2.7, "electron_masses_by_direction_mₑ": {"along b": 1.8, "normal to the bc plane": 2.4, "along c": 7.0}, "electron_density_of_states_mass_mₑ": 2.2, "effective_density_of_conduction_states_at_300_K_per_cm3": 8e+19, "conduction_bottom_at": "zone-boundary point k = (0, 0, 0.5)", "distance_to_the_next_conduction_band_of_its_spin_eV": 0.08, "distance_to_the_conduction_bottom_of_the_other_spin_eV": 0.02, "hole_mass_mₑ": "over 50", "hole_masses_by_direction_mₑ": {"along b": "over 50", "at 10° from [10−1]": "over 50", "at 14° from [101]": "over 50"}, "hole_density_of_states_mass_mₑ": 29, "effective_density_of_valence_states_at_300_K_per_cm3": 4e+21, "valence_top_at": "zone-boundary point k = (1, 0, −0.5)", "distance_to_the_next_valence_band_of_its_spin_eV": 2.48, "distance_to_the_valence_top_of_the_other_spin_eV": 2.48}, "structure": {"cell": {"a": 8.95, "b": 5.873, "c": 8.352, "beta": 93.43}, "sites": [["Tl", "2a", 0, 0, 0], ["Ce", "2c", 0, 0, 0.5], ["Cr", "4i", 0.3853, 0, 0.7267], ["O", "4i", 0.2609, 0, 0.5732], ["O", "4i", 0.3076, 0, 0.894], ["O", "8j", 0.0104, 0.2673, 0.2856]], "relaxed_in": "r²SCAN+U (U = 1 eV on Ce and 1 eV on Cr)", "starting_structure": "a calculated one from the Alexandria database"}, "ground_state": {"method": "r²SCAN+U", "program": "dft", "energy_above_hull_meV_per_atom": 67, "magnetic_order": "ferromagnetic", "kind_of_order_is_decided_in_this_method": false}, "notes_on_the_results": {"notes": ["The valence band comes within 0.02 eV of its top at the zone-boundary point k = (0, 0, 0.5) too.", "Holes, whose edge lies at the zone-boundary point k = (1, 0, −0.5): 2300 mₑ along b, 42000 at 10° from [10−1] and 72000 at 14° from [101], with a harmonic mean of 6400. Their band comes within 0.02 eV of that edge at the zone-boundary point k = (0, 0, 0.5), where the gap counts as direct. Their density-of-states mass, that of one band with both spins which would hold as many carriers as all their valleys do, is 29.3 mₑ. At the edge's own wavevector, the next band of its spin lies 2.57 eV lower. Among the states within 0.1 eV of the edge, that vertical distance falls to about 2.48 eV. The other spin's edge lies about 2.48 eV lower.", "The gap of these bands, 0.27 eV, is well under HSE06's, 1.86, so their edges may be other states than the real ones, or have other shapes.", "The conduction band may be cerium's 4f, which r²SCAN misplaces.", "The remaining notes are on the crystal's structure and ground state.", "The crystal's relaxation moved far from the starting structure.", "The magnetic order is undecided, since the lowest states are too close to rank with confidence.", "The magnetic order is in doubt, since the runs that ranked the orders may have filled the orbitals differently."], "on_the_method": {"known_error": "We have no test on magnets or on bands as narrow as its holes', whose masses depend strongly on the functional and the U, and whose real carriers often hop as small polarons."}}, "run_times": {"this_property": ["r²SCAN+U single point with band energies, 5 runs (12 atoms, 256 k-points, spin-polarised): from 39 s (bands at 320 k-points) to 96 s (bands at 310 k-points) on 16 vCPUs, summing to 5.6 min.", "BoltzTraP2, band interpolation and Boltzmann transport (12 atoms, 9 bands, 423 irreducible k-points): 13 s on 4 vCPUs (Intel Xeon).", "Together these used 90 vCPU-minutes."]}}